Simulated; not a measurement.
{"formula": "Zn2BrCl3", "space_group": "Pmm2", "property": "refractive index and optical absorption", "method": {"name": "r²SCAN+rVV10 by independent particles, moved to HSE06's gap, without excitons, local fields, phonons or spin–orbit coupling", "program": "dft", "known_error": "In our tests on 54 crystals with direct gaps over 1.2 eV, it missed the refractive index measured below the gap by 3% on average, while Abbe numbers were about a quarter too high, and absorption near the edge was often only half the measured."}, "notes": ["Local fields would lower the index and the absorption most for light polarised perpendicular to its layers. In our tests on four layered semiconductors, that index less the one within the layers was 0.2 to 0.6 too high, so a large birefringence may be half the real one, and a small one many times too small or of the wrong sign.", "The onsets rest on HSE06's gap, which is too narrow in such halides, and leave out excitons, which lower a real edge and so take back part of that error. In our tests on five, that gap lay from 1.5 eV under the measured edge of absorption to 0.3 above it.", "The remaining notes are on the crystal's structure and ground state.", "The gap of a halide in r²SCAN+rVV10 is typically 25 to 35% too narrow, by our tests."], "values": {"refractive_index_at_long_wavelengths": 1.81, "electronic_permittivity": 3.26, "refractive_index_at_589_nm": 1.84, "refractive_index_at_589_nm_by_polarisation": {"along a": 1.82, "along b": 1.85, "along c": 1.84}, "birefringence_at_long_wavelengths": 0.028, "birefringence_at_589_nm": 0.032, "abbe_number": 38, "onset_of_direct_absorption_at_1_per_μm_eV": 4.96, "onset_above_band_gap_eV": 0.56, "onset_of_direct_absorption_at_10_per_μm_eV": 5.96, "direct_absorption_at_589_nm_per_μm": 0, "efficiency_of_an_ideal_solar_cell_0.5_μm_thick_by_direct_absorption_percent": 0.0}, "structure": {"cell": {"a": 3.69, "b": 3.735, "c": 10.734}, "sites": [["Zn", "1a", 0, 0, 0], ["Zn", "1d", 0.5, 0.5, 0.4847], ["Br", "1b", 0, 0.5, 0.8594], ["Cl", "1b", 0, 0.5, 0.3607], ["Cl", "1c", 0.5, 0, 0.125], ["Cl", "1c", 0.5, 0, 0.6073]], "relaxed_in": "r²SCAN+rVV10", "starting_structure": "a calculated one from the Open Quantum Materials Database"}, "ground_state": {"method": "r²SCAN+rVV10", "program": "dft", "energy_above_hull_meV_per_atom": 4, "magnetic_order": "none"}, "notes_on_the_results": {"notes": ["Every transition is moved up by 0.86 eV, which makes the least direct gap 4.58 eV, as in HSE06. The band gap in HSE06 is 4.41 eV, and without phonons nothing is absorbed between the two.", "The transition across r²SCAN+rVV10's least direct gap, at Γ, is weak: its Kane energy 2|p|²/m is 0.93 eV, as a mean over polarisations (2.8 along a, 0.00 along b and 0.00 along c). The first transition at that point whose mean Kane energy is 1 eV or more lies 0.41 eV higher.", "Direct absorption that is under 1 per μm, but can still matter in a thick piece, begins at the least direct gap of 4.58 eV.", "Some polarisation reaches 1 per μm at 4.62 eV, and at 5.18 eV all of them do, a spread of 0.56 eV. By axis, it is first reached at 4.62 eV along a, 5.00 eV along b and 5.18 eV along c.", "Up to 12 eV, the mean ε₂, smoothed by 0.1 eV, has peaks of 5.5 at 9.7 eV and 5.4 at 11.3 eV."]}, "run_times": {"this_property": ["HSE06 single point with band energies (6 atoms, 36 k-points, bands at 2 k-points): 4 s on 16 vCPUs (AMD EPYC).", "r²SCAN+rVV10 single point with independent-particle optics (6 atoms, 120 k-points, 54 bands, k·p interpolation between the k-points): 18 s on 4 vCPUs (AMD EPYC).", "r²SCAN+rVV10 single point with independent-particle optics (6 atoms, 120 k-points, 1 k-point for the optics, 15 empty bands): 12 s on 4 vCPUs (AMD EPYC).", "Together these used 3.1 vCPU-minutes."]}}